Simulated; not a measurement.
{"series": "XPS lines: interstitial H in a stack of amorphous HfO₂ on amorphous SiO₂, by its depth at interface 2, amorphous HfO₂ over amorphous SiO₂", "what_changes": "its depth. The atom with the hole differs too, as each member says", "about": "These values are gathered from the members' own records, and the series may have further members that aren't given here. A pair of members is compared in the methods that have both. The methods disagree on it if two put it in opposite orders, each by more than any stated margin, and it's otherwise too close to tell if one is within that margin. Signs are counted likewise. A percentage is null where the mean size is within the margin. Agreement between methods doesn't show that they're right.", "quantities": [{"quantity": "the change that the defect makes in an atom's Hf 4f binding energy, in eV, with the defect in charge +1", "methods_and_checks": ["XPS binding energies by ΔSCF in VASP 6.6.1, with plane waves to 420 eV and PAW potentials, in the screened hybrid HSE06, the meta-GGA r²SCAN and the GGA PBEsol, each self-consistent. A binding energy is the total energy with one core electron taken from one atom, less the ground state's, with the atoms held. The valence electrons relax about the hole. The hole is spherical and has no spin, and the other core electrons are frozen, so there are no multiplets, spin–orbit splittings, satellites or widths. The structures were relaxed beforehand in our DFT code's HSE06. The runs have the one k-point (¼, ¼, ¼). The electron leaves the cell, and the hole's periodic images are removed by this study's own solution of Komsa and Pasquarello's model, with the layers' calculated optical permittivities. That leaves a lone hole at its nearest interface, with the thick layer on each side going on for ever, and with any layer of under 8.5 Å between them as it is. No layer has free carriers. The defect has the lowest form that a search found near its site, from starts that were built by rule or proposed by learned potentials. It's named as it was built, and its bonds show what it became. Only a few of the added and near atoms have a hole. Most near ones were picked for a bond to an added atom or for the largest change of their potential in our DFT code, so they aren't typical. Each charge has the spin that a search for lower electronic states found in our DFT code, and keeps it with the hole. Of the charges that stayed at the defect, those given are up to three that HSE06 has lowest as the Fermi level crosses the gap of amorphous HfO₂, with the one at its top, and the neutral one of a bare O vacancy. None under −4 was tried, and those over +4 only for some impurities and added protons. The defect's own images are removed by that model too, with static permittivities, and its cell is lined up with the clean stack at the far atoms. Each binding energy is calculated as a difference from the same line in a gas. A shift uses no measured value. The valence edge of amorphous HfO₂ is its bulk's, at the layer's middle in the clean stack, in each functional's own bands, and a crystal's includes spin–orbit coupling. Its distance from this cell's last filled level is our DFT code's, with r²SCAN's for PBEsol. A measurement from the Fermi level is higher by that level's height over the edge. Against measurements, this study's HSE06 values (r²SCAN's at metals) were off on average by 0.32 eV (28.4%) in 55 shifts of atoms at interfaces or defects (with the right sign in 50 of the 51 of 0.3 eV or more), 0.33 eV (12.1%) in 16 shifts between layers (with the right sign in 16 of the 16 of 0.3 eV or more) and 0.42 eV (42% of a typical shift of 1 eV) in 38 lines counted from another element's or from a metal's Fermi level. Our marks are 25% with nine right signs in ten for each of the first two groups, and 0.5 eV for the third. By those, the first misses. Without GeO₂'s values, whose miss led us to change Ge's PAW file, the first group was 0.29 eV (26.6%) off, and the first misses. 49 more measured values have no calculated one. A measured peak's assignment to a bonding is itself often inferred, and some were measured on another shell, as Ga's and Ge's 3d. As a test of the frozen core, HSE06's shifts between gas molecules were set against all-electron ΔSCF in PySCF: Hf 4f was, on average over 3 shifts, 0.29 eV (21%) too large. Each value is one atom's, in one small model, and atoms of one bonding differ by a few tenths of an eV in a glass. The core is frozen but for the hole."], "members": [{"member": "interstitial H, 5.8 Å into the amorphous HfO₂ from interface 1: Hf8, 3.5 Å from the defect's centre, with bonds to six O", "HSE06": 0.14, "r²SCAN": 0.13, "PBEsol": 0.12}, {"member": "interstitial H, 1.3 Å into the amorphous HfO₂ from interface 2: Hf21, 4.6 Å from the defect's centre, with bonds to seven O", "note": "With the defect in charge +1, 4 bonds beyond the defect's own atoms have formed or broken, so the changes include a rearrangement of the stack.", "HSE06": 0.31, "r²SCAN": 0.3}, {"member": "interstitial H, 4.0 Å into the amorphous HfO₂ from interface 2: Hf15, 3.7 Å from the defect's centre, with bonds to six O", "note": "With the defect in charge +1, 5 bonds beyond the defect's own atoms have formed or broken, so the changes include a rearrangement of the stack.", "HSE06": 0.15, "r²SCAN": 0.15, "PBEsol": 0.12}]}, {"quantity": "the change that the defect makes in an atom's O 1s binding energy, in eV, with the defect in charge +1", "methods_and_checks": ["XPS binding energies by ΔSCF in VASP 6.6.1, with plane waves to 420 eV and PAW potentials, in the screened hybrid HSE06, the meta-GGA r²SCAN and the GGA PBEsol, each self-consistent. A binding energy is the total energy with one core electron taken from one atom, less the ground state's, with the atoms held. The valence electrons relax about the hole. The hole is spherical and has no spin, and the other core electrons are frozen, so there are no multiplets, spin–orbit splittings, satellites or widths. The structures were relaxed beforehand in our DFT code's HSE06. The runs have the one k-point (¼, ¼, ¼). The electron leaves the cell, and the hole's periodic images are removed by this study's own solution of Komsa and Pasquarello's model, with the layers' calculated optical permittivities. That leaves a lone hole at its nearest interface, with the thick layer on each side going on for ever, and with any layer of under 8.5 Å between them as it is. No layer has free carriers. The defect has the lowest form that a search found near its site, from starts that were built by rule or proposed by learned potentials. It's named as it was built, and its bonds show what it became. Only a few of the added and near atoms have a hole. Most near ones were picked for a bond to an added atom or for the largest change of their potential in our DFT code, so they aren't typical. Each charge has the spin that a search for lower electronic states found in our DFT code, and keeps it with the hole. Of the charges that stayed at the defect, those given are up to three that HSE06 has lowest as the Fermi level crosses the gap of amorphous HfO₂, with the one at its top, and the neutral one of a bare O vacancy. None under −4 was tried, and those over +4 only for some impurities and added protons. The defect's own images are removed by that model too, with static permittivities, and its cell is lined up with the clean stack at the far atoms. Each binding energy is calculated as a difference from the same line in a gas, and put on an absolute scale by the measured O 1s at 539.9 eV in H₂O (as given in Huang, J. Chem. Theory Comput., 20, 7990, 2024). A shift uses no measured value. The valence edge of amorphous HfO₂ is its bulk's, at the layer's middle in the clean stack, in each functional's own bands, and a crystal's includes spin–orbit coupling. Its distance from this cell's last filled level is our DFT code's, with r²SCAN's for PBEsol. A measurement from the Fermi level is higher by that level's height over the edge. Against measurements, this study's HSE06 values (r²SCAN's at metals) were off on average by 0.32 eV (28.4%) in 55 shifts of atoms at interfaces or defects (with the right sign in 50 of the 51 of 0.3 eV or more), 0.33 eV (12.1%) in 16 shifts between layers (with the right sign in 16 of the 16 of 0.3 eV or more) and 0.42 eV (42% of a typical shift of 1 eV) in 38 lines counted from another element's or from a metal's Fermi level. Our marks are 25% with nine right signs in ten for each of the first two groups, and 0.5 eV for the third. By those, the first misses. Without GeO₂'s values, whose miss led us to change Ge's PAW file, the first group was 0.29 eV (26.6%) off, and the first misses. 49 more measured values have no calculated one. A measured peak's assignment to a bonding is itself often inferred, and some were measured on another shell, as Ga's and Ge's 3d. Of the shifts in the first two groups, O's 12 were 0.50 eV (32.1%) off. As a test of the frozen core, HSE06's shifts between gas molecules were set against all-electron ΔSCF in PySCF: O 1s was, on average over 15 shifts, 0.02 eV (1%) off. Each value is one atom's, in one small model, and atoms of one bonding differ by a few tenths of an eV in a glass. The core is frozen but for the hole."], "members": [{"member": "interstitial H, 5.8 Å into the amorphous HfO₂ from interface 1: O194, bonded to the added H, with bonds to two Hf and one H", "HSE06": 1.32, "r²SCAN": 1.32, "PBEsol": 1.17}, {"member": "interstitial H, 5.8 Å into the amorphous HfO₂ from interface 1: O91, 3.9 Å from the defect's centre, with bonds to three Hf", "HSE06": 0.0, "r²SCAN": 0.0, "PBEsol": 0.0}, {"member": "interstitial H, 5.7 Å into the amorphous SiO₂ from interface 1: O174, bonded to the added H, with bonds to two Si and one H"}, {"member": "interstitial H, 2.3 Å into the amorphous SiO₂ from interface 2: O62, bonded to the added H, with bonds to one H, one Hf and one Si", "note": "With the defect in charge +1, Si150 lies 1.3 Å from its own site in the clean stack; 6 bonds beyond the defect's own atoms have formed or broken, so the changes include a rearrangement of the stack.", "HSE06": 1.43, "r²SCAN": 1.41, "PBEsol": 1.32}, {"member": "interstitial H, 0.9 Å into the amorphous SiO₂ from interface 2: O54, 3.3 Å from the defect's centre, with bonds to two Hf and one Si", "r²SCAN": 0.24, "PBEsol": 0.22}, {"member": "interstitial H, 0.9 Å into the amorphous SiO₂ from interface 2: O75, bonded to the added H, with bonds to one H, one Hf and one Si", "note": "Another record of it has 3 in HSE06. Another record of it has 2.96 in r²SCAN. Another record of it has 2.77 in PBEsol.", "HSE06": 3.01, "r²SCAN": 2.97, "PBEsol": 2.78}, {"member": "interstitial H, 0.9 Å into the amorphous SiO₂ from interface 2: O62, 3.5 Å from the defect's centre, with bonds to two Si and one Hf", "HSE06": 0.65, "r²SCAN": 0.63, "PBEsol": 0.6}, {"member": "interstitial H, 0.1 Å into the amorphous SiO₂ from interface 2: O216, bonded to the added H, with bonds to one H, one Hf and one Si", "HSE06": 2.54, "r²SCAN": 2.5, "PBEsol": 2.36}, {"member": "interstitial H, 0.1 Å into the amorphous SiO₂ from interface 2: O62, 3.2 Å from the defect's centre, with bonds to two Si and one Hf", "HSE06": 0.5, "r²SCAN": 0.49, "PBEsol": 0.45}, {"member": "interstitial H, 1.3 Å into the amorphous HfO₂ from interface 2: O203, bonded to the added H, with bonds to two Hf and one H", "note": "With the defect in charge +1, 4 bonds beyond the defect's own atoms have formed or broken, so the changes include a rearrangement of the stack.", "HSE06": 2.15, "r²SCAN": 2.12, "PBEsol": 1.95}, {"member": "interstitial H, 1.3 Å into the amorphous HfO₂ from interface 2: O62, 6.2 Å from the defect's centre, with bonds to two Si and one Hf", "note": "With the defect in charge +1, 4 bonds beyond the defect's own atoms have formed or broken, so the changes include a rearrangement of the stack.", "HSE06": 0.3, "r²SCAN": 0.29}, {"member": "interstitial H, 4.0 Å into the amorphous HfO₂ from interface 2: O184, 2.5 Å from the defect's centre, with bonds to four Hf", "note": "With the defect in charge +1, 5 bonds beyond the defect's own atoms have formed or broken, so the changes include a rearrangement of the stack.", "HSE06": -0.07, "r²SCAN": -0.08, "PBEsol": -0.08}, {"member": "interstitial H, 4.0 Å into the amorphous HfO₂ from interface 2: O92, bonded to the added H, with bonds to three Hf and one H", "note": "With the defect in charge +1, 5 bonds beyond the defect's own atoms have formed or broken, so the changes include a rearrangement of the stack.", "HSE06": 2.34, "r²SCAN": 2.32, "PBEsol": 2.14}]}, {"quantity": "the change that the defect makes in an atom's Hf 4f binding energy, in eV, with the defect in charge −1", "methods_and_checks": ["XPS binding energies by ΔSCF in VASP 6.6.1, with plane waves to 420 eV and PAW potentials, in the screened hybrid HSE06, the meta-GGA r²SCAN and the GGA PBEsol, each self-consistent. A binding energy is the total energy with one core electron taken from one atom, less the ground state's, with the atoms held. The valence electrons relax about the hole. The hole is spherical and has no spin, and the other core electrons are frozen, so there are no multiplets, spin–orbit splittings, satellites or widths. The structures were relaxed beforehand in our DFT code's HSE06. The runs have the one k-point (¼, ¼, ¼). The electron leaves the cell, and the hole's periodic images are removed by this study's own solution of Komsa and Pasquarello's model, with the layers' calculated optical permittivities. That leaves a lone hole at its nearest interface, with the thick layer on each side going on for ever, and with any layer of under 8.5 Å between them as it is. No layer has free carriers. The defect has the lowest form that a search found near its site, from starts that were built by rule or proposed by learned potentials. It's named as it was built, and its bonds show what it became. Only a few of the added and near atoms have a hole. Most near ones were picked for a bond to an added atom or for the largest change of their potential in our DFT code, so they aren't typical. Each charge has the spin that a search for lower electronic states found in our DFT code, and keeps it with the hole. Of the charges that stayed at the defect, those given are up to three that HSE06 has lowest as the Fermi level crosses the gap of amorphous HfO₂, with the one at its top, and the neutral one of a bare O vacancy. None under −4 was tried, and those over +4 only for some impurities and added protons. The defect's own images are removed by that model too, with static permittivities, and its cell is lined up with the clean stack at the far atoms. Each binding energy is calculated as a difference from the same line in a gas. A shift uses no measured value. The valence edge of amorphous HfO₂ is its bulk's, at the layer's middle in the clean stack, in each functional's own bands, and a crystal's includes spin–orbit coupling. Its distance from this cell's last filled level is our DFT code's, with r²SCAN's for PBEsol. A measurement from the Fermi level is higher by that level's height over the edge. Against measurements, this study's HSE06 values (r²SCAN's at metals) were off on average by 0.32 eV (28.4%) in 55 shifts of atoms at interfaces or defects (with the right sign in 50 of the 51 of 0.3 eV or more), 0.33 eV (12.1%) in 16 shifts between layers (with the right sign in 16 of the 16 of 0.3 eV or more) and 0.42 eV (42% of a typical shift of 1 eV) in 38 lines counted from another element's or from a metal's Fermi level. Our marks are 25% with nine right signs in ten for each of the first two groups, and 0.5 eV for the third. By those, the first misses. Without GeO₂'s values, whose miss led us to change Ge's PAW file, the first group was 0.29 eV (26.6%) off, and the first misses. 49 more measured values have no calculated one. A measured peak's assignment to a bonding is itself often inferred, and some were measured on another shell, as Ga's and Ge's 3d. As a test of the frozen core, HSE06's shifts between gas molecules were set against all-electron ΔSCF in PySCF: Hf 4f was, on average over 3 shifts, 0.29 eV (21%) too large. Each value is one atom's, in one small model, and atoms of one bonding differ by a few tenths of an eV in a glass. The core is frozen but for the hole."], "members": [{"member": "interstitial H, 5.2 Å into the amorphous HfO₂ from interface 1: Hf8, bonded to the added H, with bonds to six O and one H", "note": "With the defect in charge −1, 6 bonds beyond the defect's own atoms have formed or broken, so the changes include a rearrangement of the stack.", "HSE06": -0.3, "r²SCAN": -0.28}, {"member": "interstitial H, 1.8 Å into the amorphous SiO₂ from interface 2: Hf21, bonded to the added H, with bonds to six O and one H", "HSE06": -0.96, "r²SCAN": -0.89, "PBEsol": -0.83}, {"member": "interstitial H, 2.9 Å into the amorphous HfO₂ from interface 2: Hf15, bonded to the added H, with bonds to six O and one H", "note": "With the defect in charge −1, 5 bonds beyond the defect's own atoms have formed or broken, so the changes include a rearrangement of the stack.", "HSE06": -0.48, "r²SCAN": -0.46, "PBEsol": -0.43}]}, {"quantity": "the change that the defect makes in an atom's O 1s binding energy, in eV, with the defect in charge −1", "methods_and_checks": ["XPS binding energies by ΔSCF in VASP 6.6.1, with plane waves to 420 eV and PAW potentials, in the screened hybrid HSE06, the meta-GGA r²SCAN and the GGA PBEsol, each self-consistent. A binding energy is the total energy with one core electron taken from one atom, less the ground state's, with the atoms held. The valence electrons relax about the hole. The hole is spherical and has no spin, and the other core electrons are frozen, so there are no multiplets, spin–orbit splittings, satellites or widths. The structures were relaxed beforehand in our DFT code's HSE06. The runs have the one k-point (¼, ¼, ¼). The electron leaves the cell, and the hole's periodic images are removed by this study's own solution of Komsa and Pasquarello's model, with the layers' calculated optical permittivities. That leaves a lone hole at its nearest interface, with the thick layer on each side going on for ever, and with any layer of under 8.5 Å between them as it is. No layer has free carriers. The defect has the lowest form that a search found near its site, from starts that were built by rule or proposed by learned potentials. It's named as it was built, and its bonds show what it became. Only a few of the added and near atoms have a hole. Most near ones were picked for a bond to an added atom or for the largest change of their potential in our DFT code, so they aren't typical. Each charge has the spin that a search for lower electronic states found in our DFT code, and keeps it with the hole. Of the charges that stayed at the defect, those given are up to three that HSE06 has lowest as the Fermi level crosses the gap of amorphous HfO₂, with the one at its top, and the neutral one of a bare O vacancy. None under −4 was tried, and those over +4 only for some impurities and added protons. The defect's own images are removed by that model too, with static permittivities, and its cell is lined up with the clean stack at the far atoms. Each binding energy is calculated as a difference from the same line in a gas, and put on an absolute scale by the measured O 1s at 539.9 eV in H₂O (as given in Huang, J. Chem. Theory Comput., 20, 7990, 2024). A shift uses no measured value. The valence edge of amorphous HfO₂ is its bulk's, at the layer's middle in the clean stack, in each functional's own bands, and a crystal's includes spin–orbit coupling. Its distance from this cell's last filled level is our DFT code's, with r²SCAN's for PBEsol. A measurement from the Fermi level is higher by that level's height over the edge. Against measurements, this study's HSE06 values (r²SCAN's at metals) were off on average by 0.32 eV (28.4%) in 55 shifts of atoms at interfaces or defects (with the right sign in 50 of the 51 of 0.3 eV or more), 0.33 eV (12.1%) in 16 shifts between layers (with the right sign in 16 of the 16 of 0.3 eV or more) and 0.42 eV (42% of a typical shift of 1 eV) in 38 lines counted from another element's or from a metal's Fermi level. Our marks are 25% with nine right signs in ten for each of the first two groups, and 0.5 eV for the third. By those, the first misses. Without GeO₂'s values, whose miss led us to change Ge's PAW file, the first group was 0.29 eV (26.6%) off, and the first misses. 49 more measured values have no calculated one. A measured peak's assignment to a bonding is itself often inferred, and some were measured on another shell, as Ga's and Ge's 3d. Of the shifts in the first two groups, O's 12 were 0.50 eV (32.1%) off. As a test of the frozen core, HSE06's shifts between gas molecules were set against all-electron ΔSCF in PySCF: O 1s was, on average over 15 shifts, 0.02 eV (1%) off. Each value is one atom's, in one small model, and atoms of one bonding differ by a few tenths of an eV in a glass. The core is frozen but for the hole."], "members": [{"member": "interstitial H, 5.2 Å into the amorphous HfO₂ from interface 1: O194, 2.2 Å from the defect's centre, with bonds to three Hf", "note": "With the defect in charge −1, 6 bonds beyond the defect's own atoms have formed or broken, so the changes include a rearrangement of the stack.", "HSE06": -0.18, "r²SCAN": -0.19, "PBEsol": -0.14}, {"member": "interstitial H, 5.2 Å into the amorphous HfO₂ from interface 1: O91, 3.1 Å from the defect's centre, with bonds to three Hf", "note": "With the defect in charge −1, 6 bonds beyond the defect's own atoms have formed or broken, so the changes include a rearrangement of the stack.", "HSE06": -0.48, "r²SCAN": -0.47, "PBEsol": -0.43}, {"member": "interstitial H, 3.0 Å into the amorphous SiO₂ from interface 2: O174, 6.9 Å from the defect's centre, with bonds to two Si", "note": "With the defect in charge −1, 8 bonds beyond the defect's own atoms have formed or broken, so the changes include a rearrangement of the stack.", "HSE06": -0.04, "r²SCAN": -0.03, "PBEsol": -0.03}, {"member": "interstitial H, 2.3 Å into the amorphous SiO₂ from interface 2: O62, 2.4 Å from the defect's centre, with bonds to one Hf and one Si", "HSE06": -2.34, "r²SCAN": -2.31, "PBEsol": -2.18}, {"member": "interstitial H, 2.3 Å into the amorphous SiO₂ from interface 2: O75, 3.3 Å from the defect's centre, with bonds to one Hf and one Si", "HSE06": -0.5, "r²SCAN": -0.48, "PBEsol": -0.45}, {"member": "interstitial H, 1.8 Å into the amorphous SiO₂ from interface 2: O203, 5.3 Å from the defect's centre, with bonds to three Hf", "HSE06": -0.14, "r²SCAN": -0.13, "PBEsol": -0.12}, {"member": "interstitial H, 1.8 Å into the amorphous SiO₂ from interface 2: O62, 2.6 Å from the defect's centre, with bonds to two Si and one Hf", "HSE06": -0.6, "r²SCAN": -0.59, "PBEsol": -0.53}, {"member": "interstitial H, 1.5 Å into the amorphous SiO₂ from interface 2: O216, 2.6 Å from the defect's centre, with bonds to two Hf and one Si", "HSE06": -0.05, "r²SCAN": -0.04, "PBEsol": -0.02}, {"member": "interstitial H, 1.5 Å into the amorphous SiO₂ from interface 2: O62, 2.4 Å from the defect's centre, with bonds to one Hf and one Si", "HSE06": -2.52, "r²SCAN": -2.49, "PBEsol": -2.35}, {"member": "interstitial H, 0.4 Å into the amorphous SiO₂ from interface 2: O54, 2.4 Å from the defect's centre, with bonds to three Hf", "note": "With the defect in charge −1, 6 bonds beyond the defect's own atoms have formed or broken, so the changes include a rearrangement of the stack. Going by the potential at this atom in our DFT code's HSE06, a cell of twice the area would add -0.11 eV to its line.", "HSE06": -1.56, "r²SCAN": -1.56, "PBEsol": -1.41}, {"member": "interstitial H, 0.4 Å into the amorphous SiO₂ from interface 2: O75, 2.5 Å from the defect's centre, with bonds to one Hf and one Si", "note": "With the defect in charge −1, 6 bonds beyond the defect's own atoms have formed or broken, so the changes include a rearrangement of the stack.", "HSE06": -0.15, "r²SCAN": -0.15, "PBEsol": -0.13}, {"member": "interstitial H, 2.9 Å into the amorphous HfO₂ from interface 2: O184, 4.5 Å from the defect's centre, with bonds to four Hf", "note": "With the defect in charge −1, 5 bonds beyond the defect's own atoms have formed or broken, so the changes include a rearrangement of the stack.", "HSE06": -0.6, "r²SCAN": -0.57, "PBEsol": -0.52}, {"member": "interstitial H, 2.9 Å into the amorphous HfO₂ from interface 2: O92, 2.1 Å from the defect's centre, with bonds to three Hf", "note": "With the defect in charge −1, 5 bonds beyond the defect's own atoms have formed or broken, so the changes include a rearrangement of the stack.", "HSE06": -0.44, "r²SCAN": -0.42, "PBEsol": -0.35}], "agreement": {"margin": 0.1, "all methods": {"on_each_member's_sign": {"agree": 11, "disagree": 0, "too_close_to_tell": 2}, "on_each_pair's_order": {"agree": 62, "disagree": 0, "too_close_to_tell": 16}}, "r²SCAN against HSE06": {"on_each_member's_sign": {"agree": 11, "disagree": 0, "too_close_to_tell": 2}, "on_each_pair's_order": {"agree": 64, "disagree": 0, "too_close_to_tell": 14}, "mean_difference": 0.0131, "mean_absolute_difference_as_percent_of_the_mean_size": 2.0, "mean_absolute_difference_in_changes_between_members_as_percent_of_their_mean_size": 1.6}, "PBEsol against HSE06": {"on_each_member's_sign": {"agree": 11, "disagree": 0, "too_close_to_tell": 2}, "on_each_pair's_order": {"agree": 62, "disagree": 0, "too_close_to_tell": 16}, "mean_difference": 0.0723, "mean_absolute_difference_as_percent_of_the_mean_size": 9.8, "mean_absolute_difference_in_changes_between_members_as_percent_of_their_mean_size": 7.2}}}, {"quantity": "the change that the defect makes in an atom's Si 2p binding energy, in eV, with the defect in charge +1", "methods_and_checks": ["XPS binding energies by ΔSCF in VASP 6.6.1, with plane waves to 420 eV and PAW potentials, in the screened hybrid HSE06, the meta-GGA r²SCAN and the GGA PBEsol, each self-consistent. A binding energy is the total energy with one core electron taken from one atom, less the ground state's, with the atoms held. The valence electrons relax about the hole. The hole is spherical and has no spin, and the other core electrons are frozen, so there are no multiplets, spin–orbit splittings, satellites or widths. The structures were relaxed beforehand in our DFT code's HSE06. The runs have the one k-point (¼, ¼, ¼). The electron leaves the cell, and the hole's periodic images are removed by this study's own solution of Komsa and Pasquarello's model, with the layers' calculated optical permittivities. That leaves a lone hole at its nearest interface, with the thick layer on each side going on for ever, and with any layer of under 8.5 Å between them as it is. No layer has free carriers. The defect has the lowest form that a search found near its site, from starts that were built by rule or proposed by learned potentials. It's named as it was built, and its bonds show what it became. Only a few of the added and near atoms have a hole. Most near ones were picked for a bond to an added atom or for the largest change of their potential in our DFT code, so they aren't typical. Each charge has the spin that a search for lower electronic states found in our DFT code, and keeps it with the hole. Of the charges that stayed at the defect, those given are up to three that HSE06 has lowest as the Fermi level crosses the gap of amorphous HfO₂, with the one at its top, and the neutral one of a bare O vacancy. None under −4 was tried, and those over +4 only for some impurities and added protons. The defect's own images are removed by that model too, with static permittivities, and its cell is lined up with the clean stack at the far atoms. Each binding energy is calculated as a difference from the same line in a gas, and put on an absolute scale by the measured Si 2p at 107.3 eV in SiH₄ (as given in Ozaki, arXiv:1607.05544, 2016). A shift uses no measured value. The valence edge of amorphous HfO₂ is its bulk's, at the layer's middle in the clean stack, in each functional's own bands, and a crystal's includes spin–orbit coupling. Its distance from this cell's last filled level is our DFT code's, with r²SCAN's for PBEsol. A measurement from the Fermi level is higher by that level's height over the edge. Against measurements, this study's HSE06 values (r²SCAN's at metals) were off on average by 0.32 eV (28.4%) in 55 shifts of atoms at interfaces or defects (with the right sign in 50 of the 51 of 0.3 eV or more), 0.33 eV (12.1%) in 16 shifts between layers (with the right sign in 16 of the 16 of 0.3 eV or more) and 0.42 eV (42% of a typical shift of 1 eV) in 38 lines counted from another element's or from a metal's Fermi level. Our marks are 25% with nine right signs in ten for each of the first two groups, and 0.5 eV for the third. By those, the first misses. Without GeO₂'s values, whose miss led us to change Ge's PAW file, the first group was 0.29 eV (26.6%) off, and the first misses. 49 more measured values have no calculated one. A measured peak's assignment to a bonding is itself often inferred, and some were measured on another shell, as Ga's and Ge's 3d. Of the shifts in the first two groups, Si's 36 were 0.20 eV (10.8%) off. As a test of the frozen core, HSE06's shifts between gas molecules were set against all-electron ΔSCF in PySCF: Si 2p was, on average over 5 shifts, 0.26 eV (12%) too large. Each value is one atom's, in one small model, and atoms of one bonding differ by a few tenths of an eV in a glass. The core is frozen but for the hole."], "members": [{"member": "interstitial H, 5.7 Å into the amorphous SiO₂ from interface 1: Si128, 7.4 Å from the defect's centre, with bonds to four O"}, {"member": "interstitial H, 5.7 Å into the amorphous SiO₂ from interface 1: Si137, 2.4 Å from the defect's centre, with bonds to four O"}, {"member": "interstitial H, 2.3 Å into the amorphous SiO₂ from interface 2: Si132, 2.3 Å from the defect's centre, with bonds to four O", "note": "With the defect in charge +1, Si150 lies 1.3 Å from its own site in the clean stack; 6 bonds beyond the defect's own atoms have formed or broken, so the changes include a rearrangement of the stack.", "HSE06": 0.51, "r²SCAN": 0.49, "PBEsol": 0.47}, {"member": "interstitial H, 2.3 Å into the amorphous SiO₂ from interface 2: Si150, 3.1 Å from the defect's centre, with bonds to four O", "note": "With the defect in charge +1, Si150 lies 1.3 Å from its own site in the clean stack; 6 bonds beyond the defect's own atoms have formed or broken, so the changes include a rearrangement of the stack.", "HSE06": 0.41, "r²SCAN": 0.4, "PBEsol": 0.37}, {"member": "interstitial H, 0.9 Å into the amorphous SiO₂ from interface 2: Si145, 2.6 Å from the defect's centre, with bonds to four O", "HSE06": 0.39, "r²SCAN": 0.38, "PBEsol": 0.35}, {"member": "interstitial H, 0.9 Å into the amorphous SiO₂ from interface 2: Si150, 4.2 Å from the defect's centre, with bonds to four O", "HSE06": 0.32, "r²SCAN": 0.31, "PBEsol": 0.28}, {"member": "interstitial H, 0.1 Å into the amorphous SiO₂ from interface 2: Si150, 2.2 Å from the defect's centre, with bonds to four O", "HSE06": 1.05, "r²SCAN": 1.02, "PBEsol": 0.96}]}, {"quantity": "the change that the defect makes in an atom's Si 2p binding energy, in eV, with the defect in charge −1", "methods_and_checks": ["XPS binding energies by ΔSCF in VASP 6.6.1, with plane waves to 420 eV and PAW potentials, in the screened hybrid HSE06, the meta-GGA r²SCAN and the GGA PBEsol, each self-consistent. A binding energy is the total energy with one core electron taken from one atom, less the ground state's, with the atoms held. The valence electrons relax about the hole. The hole is spherical and has no spin, and the other core electrons are frozen, so there are no multiplets, spin–orbit splittings, satellites or widths. The structures were relaxed beforehand in our DFT code's HSE06. The runs have the one k-point (¼, ¼, ¼). The electron leaves the cell, and the hole's periodic images are removed by this study's own solution of Komsa and Pasquarello's model, with the layers' calculated optical permittivities. That leaves a lone hole at its nearest interface, with the thick layer on each side going on for ever, and with any layer of under 8.5 Å between them as it is. No layer has free carriers. The defect has the lowest form that a search found near its site, from starts that were built by rule or proposed by learned potentials. It's named as it was built, and its bonds show what it became. Only a few of the added and near atoms have a hole. Most near ones were picked for a bond to an added atom or for the largest change of their potential in our DFT code, so they aren't typical. Each charge has the spin that a search for lower electronic states found in our DFT code, and keeps it with the hole. Of the charges that stayed at the defect, those given are up to three that HSE06 has lowest as the Fermi level crosses the gap of amorphous HfO₂, with the one at its top, and the neutral one of a bare O vacancy. None under −4 was tried, and those over +4 only for some impurities and added protons. The defect's own images are removed by that model too, with static permittivities, and its cell is lined up with the clean stack at the far atoms. Each binding energy is calculated as a difference from the same line in a gas, and put on an absolute scale by the measured Si 2p at 107.3 eV in SiH₄ (as given in Ozaki, arXiv:1607.05544, 2016). A shift uses no measured value. The valence edge of amorphous HfO₂ is its bulk's, at the layer's middle in the clean stack, in each functional's own bands, and a crystal's includes spin–orbit coupling. Its distance from this cell's last filled level is our DFT code's, with r²SCAN's for PBEsol. A measurement from the Fermi level is higher by that level's height over the edge. Against measurements, this study's HSE06 values (r²SCAN's at metals) were off on average by 0.32 eV (28.4%) in 55 shifts of atoms at interfaces or defects (with the right sign in 50 of the 51 of 0.3 eV or more), 0.33 eV (12.1%) in 16 shifts between layers (with the right sign in 16 of the 16 of 0.3 eV or more) and 0.42 eV (42% of a typical shift of 1 eV) in 38 lines counted from another element's or from a metal's Fermi level. Our marks are 25% with nine right signs in ten for each of the first two groups, and 0.5 eV for the third. By those, the first misses. Without GeO₂'s values, whose miss led us to change Ge's PAW file, the first group was 0.29 eV (26.6%) off, and the first misses. 49 more measured values have no calculated one. A measured peak's assignment to a bonding is itself often inferred, and some were measured on another shell, as Ga's and Ge's 3d. Of the shifts in the first two groups, Si's 36 were 0.20 eV (10.8%) off. As a test of the frozen core, HSE06's shifts between gas molecules were set against all-electron ΔSCF in PySCF: Si 2p was, on average over 5 shifts, 0.26 eV (12%) too large. Each value is one atom's, in one small model, and atoms of one bonding differ by a few tenths of an eV in a glass. The core is frozen but for the hole."], "members": [{"member": "interstitial H, 3.0 Å into the amorphous SiO₂ from interface 2: Si128, bonded to the added H, with bonds to three O and one H", "note": "With the defect in charge −1, 8 bonds beyond the defect's own atoms have formed or broken, so the changes include a rearrangement of the stack."}, {"member": "interstitial H, 3.0 Å into the amorphous SiO₂ from interface 2: Si137, 5.6 Å from the defect's centre, with bonds to four O", "note": "With the defect in charge −1, 8 bonds beyond the defect's own atoms have formed or broken, so the changes include a rearrangement of the stack.", "HSE06": -0.01, "r²SCAN": -0.02, "PBEsol": -0.01}, {"member": "interstitial H, 2.3 Å into the amorphous SiO₂ from interface 2: Si132, 2.8 Å from the defect's centre, with bonds to four O", "r²SCAN": -0.94, "PBEsol": -0.88}, {"member": "interstitial H, 2.3 Å into the amorphous SiO₂ from interface 2: Si150, bonded to the added H, with bonds to three O and one H", "HSE06": -1.4, "r²SCAN": -1.37, "PBEsol": -1.29}, {"member": "interstitial H, 1.5 Å into the amorphous SiO₂ from interface 2: Si150, bonded to the added H, with bonds to three O and one H", "HSE06": -1.28, "r²SCAN": -1.26, "PBEsol": -1.19}, {"member": "interstitial H, 0.4 Å into the amorphous SiO₂ from interface 2: Si145, bonded to the added H, with bonds to three O and one H", "note": "With the defect in charge −1, 6 bonds beyond the defect's own atoms have formed or broken, so the changes include a rearrangement of the stack.", "HSE06": -0.93, "r²SCAN": -0.92, "PBEsol": -0.86}]}]}